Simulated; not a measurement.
{"formula": "ScCoGe", "space_group": "P4/nmm", "property": "magnetic ordering temperature, exchange couplings and magnons", "method": {"name": "r²SCAN linear response, with a classical Monte Carlo", "program": "The DFT code and UppASD 6.0.2"}, "notes": ["The spins are turned slightly, with all the electrons free to relax, and the energy is mapped on E = −Σ J e·e over pairs of unit vectors, so a positive J favours parallel spins.", "The Curie–Weiss temperature is much rougher than an ordering temperature, and can have the wrong sign where couplings compete.", "A coupling's neighbours are the number of such pairs that an atom of its first site has, on average.", "The remaining notes are on the crystal's structure and ground state.", "r²SCAN puts the magnetic metals Cr, Fe and Co too low in energy beside many of their compounds, so one that has been made can seem unstable, most of all where that element is among its competing phases.", "r²SCAN can give a metal moments that are too large, or that the real one lacks, and can choose the wrong order."], "caution": "Some of these results are doubtful; see the notes after them.", "values": {"neel_temperature_K": 295, "mean_field_temperature_K": 522, "curie_weiss_temperature_K": -1070, "model_keeps_the_order": true, "magnon_bandwidth_meV": 395, "fastest_magnon_speed_km_per_s": 130, "slowest_magnon_speed_km_per_s": 110, "mean_spins_with_what_they_induce_μB": {"Co": 0.67}, "chief_couplings": [{"pair": "Co–Co", "distance_Å": 2.75, "neighbours": 4, "spins": "opposed", "J_meV": -40.1}, {"pair": "Co–Co", "distance_Å": 3.89, "neighbours": 4, "spins": "parallel", "J_meV": -8.8}, {"pair": "Co–Co", "distance_Å": 5.5, "neighbours": 4, "spins": "parallel", "J_meV": -6.1}, {"pair": "Co–Co", "distance_Å": 6.15, "neighbours": 8, "spins": "opposed", "J_meV": -4.4}, {"pair": "Co–Co", "distance_Å": 6.9, "neighbours": 8, "spins": "opposed", "J_meV": -1.0}, {"pair": "Co–Co", "distance_Å": 7.78, "neighbours": 4, "spins": "parallel", "J_meV": -2.5}]}, "structure": {"origin_choice": 2, "cell": {"a": 3.889, "c": 6.328}, "sites": [["Sc", "2c", 0.25, 0.25, 0.3074], ["Co", "2a", 0.75, 0.25, 0], ["Ge", "2c", 0.25, 0.25, 0.7721]], "relaxed_in": "r²SCAN", "starting_structure": "a calculated one from the Alexandria database"}, "ground_state": {"method": "r²SCAN", "program": "dft", "energy_above_hull_meV_per_atom": 39, "magnetic_order": "antiferromagnetic"}, "notes_on_the_results": {"notes": ["The state that began with all its spins parallel has lost its moments, and lies 23 meV per spin above this order in r²SCAN, which is far less than parallel spins do in the model. So its spins don't follow the model, and none of these values can be relied on.", "In this calculation it is a metal.", "All of one atom's couplings add up to: Co +135 meV. In such a sum each counts as positive where it favours this order. The model fades them out between 12 and 24 Å, and each sum is of the faded ones, though the chief couplings are given whole. In the model, parallel spins lie 206 meV per spin above this order, with the structure held.", "In the model this order is stable against every small turn, so no spiral, canting or other order lies lower.", "Moments this small change their size as they turn, which the model leaves out, so the temperatures may be wrong by a factor of two or more. Couplings that oppose this order cancel 38% of those that favour it. The Monte Carlo's figure is sensitive to errors in that share.", "The magnons are from linear spin-wave theory without anisotropy. The higher magnons would be broadened by the electrons' spin flips. The model holds these small moments at a fixed size, so its magnons may be far off.", "The response is on a k-mesh of 1,000 points, with a smearing of 0.1 eV.", "A metal's distant couplings converge slowly. In our test on 142 metals of up to 16 atoms, by the force theorem, a k-mesh 1.5 times as fine, with the couplings faded out by 36 Å, changed the mean-field temperature by a median 1%. It changed those stiffnesses and magnon speeds that we would give as values by a median 3%, and one in ten by over 14%, and it reversed the order's stability against small turns in 9 of the metals.", "The remaining notes are on the crystal's structure and ground state.", "The crystal lies 39 meV per atom above another structure of this formula, one from the Materials Project in space group Pnma."]}, "run_times": {"this_property": ["r²SCAN single point (6 atoms, 150 k-points, spin-polarised, light settings): 11 s on 4 vCPUs (Intel Xeon).", "r²SCAN single point with exchange couplings (6 atoms, 1,000 k-points, spin-polarised): 7.3 min on 8 vCPUs (Intel Xeon).", "UppASD, classical Heisenberg Monte Carlo temperature scan with the model's ground state and spin waves (2 spins and 1,214 couplings per cell, supercells of some thousands of spins): 3.4 min on 4 vCPUs (AMD EPYC).", "Together these used 73 vCPU-minutes."]}}